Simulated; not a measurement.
{"formula": "TiH2Cl3", "space_group": "P6_3/mmc", "property": "magnetic ground state among collinear orders", "method": {"name": "r²SCAN+U+rVV10 (U = 1.4 eV on Ti)", "program": "dft", "known_error": "On oxides and halides with a U in our tests, it told rightly whether a magnet has a net moment or is an antiferromagnet in 158 of 184, missed measured ordered moments by 0.3 μB on average, and gave an order to 10 of 11 that really have none. Its competing phases and elements may have used any of our builds. Put on one zero, their energies agreed within 0.13 meV per atom in nine of ten, but about one magnetic run in fifty ended in another state."}, "notes": ["The moments are spins alone, and a site's is that within a sphere whose radius is about 0.4 of its atom's shortest bond.", "In our tests on five chlorides and bromides, the gap in r²SCAN with a U was up to 1.5 eV too narrow.", "A U can give moments to a compound with one d electron that really has none, as it does the metal SrVO₃, and VO₂, whose ions really pair."], "caution": "Some of these results are doubtful; see the notes after them.", "values": {"magnetic_order": "antiferromagnetic", "kind_of_order_is_decided_in_this_method": true, "net_moment_μB_per_formula_unit": 0.0, "site_moments_μB": {"Ti": [0.73, -0.73]}, "list_of_orders": [{"order": "the ground state's order (spins opposed in all of the Ti–Ti pairs at 2.94 Å and 2/3 at 6.97 Å)", "energy_meV_per_magnetic_atom": -227}, {"order": "spins opposed in all of the Ti–Ti pairs at 2.94 Å and none at 6.97 Å", "energy_meV_per_magnetic_atom": -226}, {"order": "parallel spins", "energy_meV_per_magnetic_atom": 0}, {"order": "spins opposed in none of the Ti–Ti pairs at 2.94 Å and 2/3 at 6.97 Å (0.3 μB on Ti)", "energy_meV_per_magnetic_atom": 91}]}, "structure": {"cell": {"a": 6.969, "c": 5.879}, "sites": [["Ti", "2a", 0, 0, 0], ["H", "4f", "1/3", "2/3", 0.1867], ["Cl", "6h", 0.8403, 0.6806, 0.25]], "relaxed_in": "r²SCAN+U+rVV10 (U = 1.4 eV on Ti)", "starting_structure": "a calculated one from the Alexandria database"}, "ground_state": {"method": "r²SCAN+U+rVV10", "program": "dft", "energy_above_hull_meV_per_atom": 28}, "notes_on_the_results": {"notes": ["By their coarse meshes of k-points, the list's energies can be several meV off.", "Spins are opposed in all of the Ti–Ti pairs at 2.94 Å. The spins form alternating (102) layers, 2.6 Å apart.", "This is the lowest state found from 13 collinear starts. The list's distances and energies, per Ti, are from rougher runs with fewer k-points, on one structure close to the final one. With the two compared states relaxed and with the full k-points, this state lies 189 meV per Ti below parallel spins.", "The electrons with a U may settle in several states, and this is the lowest that a search found in this cell. A run that starts from free atoms' orbitals, with high parallel spins, ends instead in a metal. That lies 18 meV per atom above the lowest state that a search of the orbitals finds, with both on a starting guess that a learned potential had relaxed and DFT hadn't."]}}